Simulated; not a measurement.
{"formula": "Zn2SnGeAs4", "space_group": "I-4", "property": "Seebeck coefficient against doping and temperature", "of": {"carriers": "holes"}, "method": {"name": "Boltzmann equation at a constant relaxation time, on HSE06's bands with spin–orbit coupling, as our own script fitted them to its levels and r²SCAN's", "program": "The DFT code and BoltzTraP2 26.3.1", "known_error": "In our tests on 16 doped crystals with gaps under 1 eV in r²SCAN, it missed 66 measured coefficients by 20 μV/K in the median, and nine in ten by under 70."}, "notes": ["BoltzTraP2 interpolated the bands from 215 k-points that symmetry leaves distinct, and misses further points near the edges by about 1 meV.", "Each mass is that of one parabolic band with as many holes and the same conductivity or Seebeck coefficient.", "The values without an axis are for grains of all orientations side by side.", "While one sign of carrier conducts, the coefficient depends on how the relaxation time changes with energy, and not on its length. The second set of values has scattering in proportion to the density of states, which in doped crystals missed measurements by more, nearly always falling short, and sometimes had the wrong sign.", "Doping only moves the Fermi level in the static crystal's bands, which is crude at 10²¹ per cm³. Phonon drag and polarons are left out, and whether the crystal can be so doped or so heated isn't calculated."], "caution": "Some of these results are doubtful; see the notes after them.", "structure": {"cell": {"a": 5.768, "c": 11.494}, "sites": [["Zn", "2a", 0, 0, 0], ["Zn", "2c", 0, 0.5, 0.25], ["Sn", "2b", 0, 0, 0.5], ["Ge", "2d", 0, 0.5, 0.75], ["As", "8g", 0.236, 0.2392, 0.8698]], "relaxed_in": "r²SCAN", "starting_structure": "a calculated one from the Open Quantum Materials Database"}, "values": {"net_doping_per_cm3": [1e+18, 1e+19, 1e+20, 1e+21], "seebeck_coefficient_microvolt_per_K": {"300 K": [431, 240, 96, 38], "600 K": [544, 348, 176, 72], "900 K": [581, 421, 237, 101]}, "seebeck_coefficient_with_scattering_by_density_of_states_microvolt_per_K": {"300 K": [366, 180, 47, 19], "600 K": [463, 271, 104, 35], "900 K": [-72, 321, 154, 51]}, "seebeck_coefficient_by_axis_microvolt_per_K": {"a": {"300 K": [431, 240, 96, 39], "600 K": [544, 349, 176, 73], "900 K": [581, 422, 238, 103]}, "c": {"300 K": [430, 240, 96, 36], "600 K": [543, 348, 175, 69], "900 K": [581, 419, 235, 98]}}, "conductivity_over_relaxation_time_1e18_per_ohm_m_s": {"300 K": [0.071, 0.7, 6.4, 56], "600 K": [0.065, 0.64, 6.1, 55], "900 K": [0.063, 0.61, 5.9, 55]}, "conductivity_over_relaxation_time_by_axis_1e18_per_ohm_m_s": {"a": {"300 K": [0.071, 0.7, 6.3, 56], "600 K": [0.064, 0.64, 6.1, 56], "900 K": [0.063, 0.6, 5.9, 55]}, "c": {"300 K": [0.073, 0.72, 6.5, 55], "600 K": [0.066, 0.65, 6.2, 54], "900 K": [0.064, 0.61, 6.0, 53]}}, "undoped_seebeck_coefficient_microvolt_per_K": {"600 K": -492, "900 K": -315}, "undoped_seebeck_coefficient_with_scattering_by_density_of_states_microvolt_per_K": {"600 K": -670, "900 K": -440}, "undoped_seebeck_coefficient_by_axis_microvolt_per_K": {"a": {"600 K": -498, "900 K": -322}, "c": {"600 K": -480, "900 K": -299}}, "undoped_conductivity_over_relaxation_time_1e18_per_ohm_m_s": {"600 K": 0.001, "900 K": 0.026}, "undoped_conductivity_over_relaxation_time_by_axis_1e18_per_ohm_m_s": {"a": {"600 K": 0.001, "900 K": 0.027}, "c": {"600 K": 0.001, "900 K": 0.025}}, "undoped_carriers_of_each_sign_per_cm3": {"600 K": 2200000000000000.0, "900 K": 7.5e+16}, "fermi_level_below_the_valence_band_top_eV": {"300 K": [-0.06, 0.0, 0.11, 0.39], "600 K": [-0.19, -0.06, 0.09, 0.38], "900 K": [-0.34, -0.16, 0.04, 0.36]}, "conductivity_mass_in_electron_masses": {"300 K": [0.39, 0.4, 0.44, 0.51], "600 K": [0.43, 0.44, 0.46, 0.51], "900 K": [0.46, 0.46, 0.48, 0.52]}, "seebeck_mass_in_electron_masses": {"300 K": [0.61, 0.63, 0.73, 1.3], "600 K": [0.74, 0.75, 0.84, 1.2], "900 K": [0.87, 0.88, 0.94, 1.2]}, "highest_power_factor_over_relaxation_time_1e10_W_per_m_K2_s": {"300 K": 7.9, "600 K": 29, "900 K": 56}, "doping_at_that_power_factor_per_cm3": {"300 K": 1e+21, "600 K": 1e+21, "900 K": 1e+21}, "seebeck_coefficient_at_that_power_factor_microvolt_per_K": {"300 K": 38, "600 K": 73, "900 K": 101}, "with_a_coefficient_of_at_least_100_microvolt_per_K": {"highest_power_factor_over_relaxation_time_1e10_W_per_m_K2_s": {"300 K": 5.8, "600 K": 26}, "doping_at_that_power_factor_per_cm3": {"300 K": 9e+19, "600 K": 5e+20}, "seebeck_coefficient_at_that_power_factor_microvolt_per_K": {"300 K": 100, "600 K": 100}}, "gap_of_these_bands_eV": 0.82}, "ground_state": {"method": "r²SCAN", "program": "dft", "energy_above_hull_meV_per_atom": 6, "magnetic_order": "none"}, "notes_on_the_results": {"notes": ["The bands are r²SCAN's, corrected by a fit to HSE06's own levels at 44 k-points. Near the edges the fit misses a point that is left out of it by about 5 meV, on average.", "The bands have a gap of 0.82 eV, against a gap of 0.38 eV in r²SCAN with spin–orbit coupling. HSE06 was made self-consistent on a thin k-mesh, which can widen a narrow gap by about 0.05 eV.", "Within 0.3 eV of their top, the valence bands have maxima at Γ (one valley, shared by 2 bands).", "The undoped crystal's own electrons and holes change the coefficient by 10 μV/K or more up to 10¹⁸ per cm³ at 900 K, and the second set's often at heavier doping and lower temperature too. Those values hang on the gap, and on giving electrons and holes the same relaxation time.", "The undoped values hang on the gap, and the coefficient above all on the assumption that electrons and holes have the same relaxation time. At 600 and 900 K they hold only for a perfect crystal, since a real one's defects can outnumber so few carriers. At 300 K the gap is too wide for the sums to give them.", "The highest power factor is sought among the dopings of 10¹⁷ to 10²¹ per cm³ that give the coefficient the carriers' own sign, and leave the Fermi level within 0.5 eV of the gap. At 300 and 900 K it is still rising at one of those limits. At 300 and 600 K its coefficient is under 100 μV/K in size, so the carriers' own conduction of heat would leave a poor thermoelectric.", "The remaining notes are on the crystal's structure and ground state.", "In r²SCAN, a gap as narrow as this crystal's is often half the real one, or less."]}, "run_times": {"this_property": ["r²SCAN+SOC single point with band energies, 6 runs (8 atoms, 5×5×5 k-mesh): from 15 s (bands at 5 k-points) to 43 s (bands at 103 k-points) on 16 vCPUs (AMD EPYC), summing to 2.5 min.", "Gaussian-process model of a hybrid's correction to the bands, 3 runs: 1 to 2 s each on 4 vCPUs (Intel Xeon), summing to 5 s.", "HSE06+SOC single point with band energies, 2 runs (8 atoms, 16 k-points, light settings): 2.1 min (bands at 17 k-points) and 3.4 min (bands at 22 k-points) on 16 vCPUs (AMD EPYC).", "BoltzTraP2, band interpolation and Boltzmann transport (8 atoms, 14 bands, 215 irreducible k-points): 19 s on 4 vCPUs (Intel Xeon).", "BoltzTraP2, band interpolation and search for valleys (8 atoms, 14 bands, 215 irreducible k-points): 14 s on 4 vCPUs (Intel Xeon).", "Together these used 2.2 vCPU-hours."]}}